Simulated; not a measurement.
{"formula": "Cs2HfF6", "space_group": "P-3m1", "property": "the optical frequencies, with the atoms that move in each", "method": {"name": "lattice dynamics at Γ, starting from the crystal as relaxed in SCAN", "program": "VASP 6.6.1", "run_in": "SCAN", "as_run": ["VASP calculated the vibrations at Γ from displacements in SCAN, for the relaxed crystal."], "in_general": "The harmonic frequencies at the zone centre of the primitive cell are calculated in the ground state's own method and magnetic order, for a metal or an insulator. They leave out the longitudinal shift, anharmonicity and the rest of the zone, so they can't show that a crystal is stable. Against 15 or more crystals' measurements, r²SCAN's and HSE06's highest frequency was typically 2 or 3% off, more if soft. Our DFT code gives the force constants, or VASP the forces on displaced atoms, from which our own scripts take them. The scripts impose the crystal's symmetry and the acoustic sum rule, and find the modes."}, "notes": ["VASP calculated the vibrations at Γ from displacements in SCAN, for the relaxed crystal."], "values": {"lowest_optical_vibration_at_Γ_in_cm⁻¹": 59, "highest_vibration_at_Γ_without_the_longitudinal_shift_in_cm⁻¹": 596}, "structure": {"cell": {"a": 6.341, "c": 4.956}, "sites": [["Cs", "2d", "1/3", "2/3", 0.3025], ["Hf", "1a", 0, 0, 0], ["F", "6i", 0.1517, 0.8483, 0.7773]], "relaxed_in": "SCAN", "starting_structure": "a measured one from the Crystallography Open Database"}, "notes_on_the_results": {"notes": ["Optical vibrations at Γ in cm⁻¹, each with the element that has the largest share of its kinetic energy: 59 (100% Cs), 68 (×2, 63% Cs), 68 (52% Cs), 76 (100% F), 80 (×2, 63% F), 82 (×2, 52% Cs), 137 (×2, 100% F), 156 (100% F), 161 (76% F), 199 (×2, 73% F), 235 (×2, 100% F), 245 (100% F), 478 (86% F), 485 (×2, 84% F), 490 (×2, 100% F), 596 (100% F). In a polar crystal these are the transverse frequencies.", "Each element's frequency in cm⁻¹, if one of its atoms moved in every primitive cell, all in step, with the other atoms held, as a root mean square over sites and directions: Cs 63, Hf 217 and F 312. The root mean square of all the frequencies at Γ, with the three acoustic ones as zero, is 267 cm⁻¹."]}, "run_times": {"this_calculation": ["VASP, SCAN forces in one displaced cell for Γ phonons, 8 runs (9 atoms, 80 k-points): 86 s to 2.2 min each on 16 vCPUs, summing to 14 min."]}}